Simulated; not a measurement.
{"formula": "Y6Ge3S14", "space_group": "P3", "property": "vacancy", "of": {"defect": "Ge vacancy", "site": ["Ge", "1c", "2/3", "1/3", 0.2234], "charge": 0}, "method": {"name": "r²SCAN supercell, relaxed in a fixed cell", "program": "dft", "known_error": "In 25 pure metals the vacancy's energy was 0.3 eV from the measured one on average and up to 1.1 eV off, and five vacancies other than O's in compounds with a gap were 0.2 to 1.1 eV too low; no alloy or metallic compound was checked, and of magnetic compounds only two oxides, whose O vacancies were 0.3 and 0.9 eV too high."}, "notes": ["It is in a supercell of 69 atoms that repeats every 11.5 Å.", "Only the neutral defect was calculated, though in a crystal with a gap a charged one may cost less.", "An element's sites are numbered in the order in which the structure lists them.", "The remaining notes are on the crystal's structure and ground state.", "The gap in r²SCAN is typically 20 to 30% too narrow, by our tests."], "structure": {"cell": {"a": 9.822, "c": 5.906}, "sites": [["Y", "3d", 0.0256, 0.4714, 0], ["Y", "3d", 0.3034, 0.193, 0.5149], ["Ge", "1a", 0, 0, 0.0908], ["Ge", "1b", "1/3", "2/3", 0.5789], ["Ge", "1c", "2/3", "1/3", 0.2234], ["S", "1a", 0, 0, 0.7177], ["S", "1b", "1/3", "2/3", 0.2072], ["S", "3d", 0.0896, 0.2351, 0.2494], ["S", "3d", 0.1889, 0.7569, 0.7404], ["S", "3d", 0.4047, 0.2293, 0.9513], ["S", "3d", 0.515, 0.0786, 0.4466]], "relaxed_in": "r²SCAN", "starting_structure": "a calculated one from the Alexandria database"}, "values": {"formation_energy_with_its_atom_put_in_its_element_eV": -0.67, "element_as": "Ge (space group Fd-3m)", "change_of_net_moment_muB": 0.0}, "ground_state": {"method": "r²SCAN", "program": "dft", "energy_above_hull_meV_per_atom": 27, "magnetic_order": "none"}, "notes_on_the_results": {"notes": ["Of the sites that DFT relaxed, the cheapest is Ge3. Since its energy is below zero, the perfect crystal would give up some Ge to the element. With no atom moved, it would take 0.94 eV in a run without spin, and perhaps far less with spin. In the unrelaxed cell, electrons or holes crowd the bands, for which our own rough estimate has taken 0.60 eV off. Without such corrections, relaxing gains 2.21 eV.", "Relaxing moves the nearest atoms: 6 S by between 0.11 Å inwards and 0.20 Å outwards.", "The crystal's gap in r²SCAN is 1.51 eV, and the vacancy leaves 2.0 empty states in it, about 0.6 eV above the valence band.", "One S lies 7.5 Å away, about as far as the supercell reaches, yet its bond to one Ge, which is 5.9 Å from the defect, goes from 2.55 to 2.38 Å. So the distortion may be that of the defect and its copies together, and a lone one's may differ. A learned potential (PET-OMat) gave DFT its first guess, and found no other low minimum by pushing the atoms around this vacancy. DFT also started from the undistorted crystal, and that gave the form that counts. Eight further starting structures for DFT, on one of the sites, had a new bond or two between the vacancy's anions, or one anion moved into the empty site. Those gave no clearly lower form. Also relaxed: Ge3 from its first guess, 0.25 eV higher (its largest move is S's 0.35 Å); Ge3 from a starting structure with bonded anions, 1.91 eV higher (its largest move is S's 0.92 Å and its shortest new contact is S–S at 2.12 Å); Ge3 from a starting structure with bonded anions, 2.14 eV higher (its largest move is S's 0.94 Å and its shortest new contact is S–S at 2.11 Å); Ge3 from a starting structure with bonded anions, 2.33 eV higher; Ge3 from a starting structure with bonded anions, 2.37 eV higher. Further sites were relaxed only with that potential, which puts Ge2 and Ge1 higher, though it can misrank them."]}, "run_times": {"this_property": ["The learned potential PET-OMat, relaxations of a supercell with a vacancy (68 atoms, 3 defect positions): 37 s on 16 vCPUs (Intel Xeon).", "r²SCAN relaxation in a fixed cell, 11 runs (2×2×2 k-mesh): from 29 s (68 atoms, 9 steps) to 1.7 min (68 atoms, 17 steps) on 16 vCPUs (AMD EPYC), summing to 11 min.", "r²SCAN single point, 23 runs: from 13 s (23 atoms, 81 k-points) to 66 s (68 atoms, 2×2×2 k-mesh, spin-polarised) on 16 vCPUs (AMD EPYC), summing to 13 min.", "r²SCAN single point (23 atoms, 24 k-points): 11 s on 4 vCPUs (AMD EPYC).", "Together these used 6.5 vCPU-hours.", "Its runs, timed or not, include those on the perfect crystal, but not any shared ones behind its element's energy."]}}